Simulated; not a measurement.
{"formula": "Ga2Mo3O12", "space_group": "Pbcn", "property": "electric field gradients and quadrupole couplings", "method": {"name": "r²SCAN", "program": "dft", "known_error": "In our tests on 74 crystals, 83 quadrupole couplings of various elements lay typically 10% from the measured ones, and within 25% four times in five, though small ones can be far off."}, "notes": ["The gradients are for atoms at rest. Vzz is the tensor's principal value of largest size. A coupling is the size of eQVzz/h, for the isotope's tabulated quadrupole moment Q (Stone, IAEA, INDC(NDS)-0833, 2021). A site's number counts its element's sites in the structure's order.", "The remaining notes are on the crystal's structure and ground state.", "In a wide-gap oxide of Ti, V, Nb, Ta, Mo or W, the gap in r²SCAN is typically 0 to 15% below the measured edge of absorption, by our tests."], "structure": {"cell": {"a": 12.714, "b": 9.2, "c": 9.273}, "sites": [["Ga", "8d", 0.1199, 0.2505, 0.0369], ["Mo", "4c", 0, 0.5231, 0.25], ["Mo", "8d", 0.1457, 0.0992, 0.3781], ["O", "8d", 0.0227, 0.1757, 0.4188], ["O", "8d", 0.0585, 0.3688, 0.884], ["O", "8d", 0.0976, 0.411, 0.1732], ["O", "8d", 0.1403, 0.0907, 0.903], ["O", "8d", 0.1755, 0.133, 0.1953], ["O", "8d", 0.2415, 0.1758, 0.4921]], "relaxed_in": "r²SCAN", "starting_structure": "a guess, made by putting other elements into another crystal's structure, and relaxing or resizing it with learned potentials"}, "values": {"sites": {"Ga": {"Vzz_1e21_V_per_m2": 0.58, "asymmetry": 0.68, "Vzz_axis": "at 18° to its shortest bond (to O)", "isotope": "69Ga", "quadrupole_coupling_size_MHz": 2.41, "highest_NQR_line_MHz": 1.29}, "Mo1": {"Vzz_1e21_V_per_m2": 2.33, "asymmetry": 0.08, "isotope": "95Mo", "quadrupole_coupling_size_MHz": 1.24, "highest_NQR_line_MHz": 0.372}, "Mo2": {"Vzz_1e21_V_per_m2": 2.77, "asymmetry": 0.53, "isotope": "95Mo", "quadrupole_coupling_size_MHz": 1.47, "highest_NQR_line_MHz": 0.421}, "O1": {"Vzz_1e21_V_per_m2": 4.99, "asymmetry": 0.17, "isotope": "17O", "quadrupole_coupling_size_MHz": 3.09, "highest_NQR_line_MHz": 0.92}, "O2": {"Vzz_1e21_V_per_m2": 5.49, "asymmetry": 0.11, "isotope": "17O", "quadrupole_coupling_size_MHz": 3.4, "highest_NQR_line_MHz": 1.02}, "O3": {"Vzz_1e21_V_per_m2": 4.82, "asymmetry": 0.11, "isotope": "17O", "quadrupole_coupling_size_MHz": 2.98, "highest_NQR_line_MHz": 0.892}, "O4": {"Vzz_1e21_V_per_m2": 5.19, "asymmetry": 0.13, "isotope": "17O", "quadrupole_coupling_size_MHz": 3.21, "highest_NQR_line_MHz": 0.961}, "O5": {"Vzz_1e21_V_per_m2": 4.76, "asymmetry": 0.15, "isotope": "17O", "quadrupole_coupling_size_MHz": 2.95, "highest_NQR_line_MHz": 0.88}, "O6": {"Vzz_1e21_V_per_m2": 5.32, "asymmetry": 0.11, "isotope": "17O", "quadrupole_coupling_size_MHz": 3.29, "highest_NQR_line_MHz": 0.985}}}, "ground_state": {"method": "r²SCAN", "program": "dft", "energy_above_hull_meV_per_atom": 0, "magnetic_order": "none"}, "notes_on_the_results": {"notes": ["By Löwdin's projections, Ga's p orbital along the axis of Vzz holds 0.42 electrons, and the two across it 0.42 each on average. These counts move charge from anions to cations, so they compare only between sites with like neighbours, and to about 0.03 electron. In our tests an imbalance of under 0.2 electron followed the gradient poorly."]}, "run_times": {"this_property": ["r²SCAN single point with electric field gradients (68 atoms, 36 k-points): 55 s on 16 vCPUs (AMD EPYC).", "r²SCAN single point (68 atoms, 36 k-points): 61 s on 16 vCPUs (AMD EPYC).", "Together these used 31 vCPU-minutes."]}}